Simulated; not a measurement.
{"formula": "La3WN5", "space_group": "I4/mcm", "property": "orbital make-up of the electronic states", "method": {"name": "r²SCAN, with Löwdin's projections of the states", "program": "our DFT code", "known_error": "In our tests on 61 crystals, our DFT code and VASP agreed within 0.05 eV on a centre and 1 point on a share nine times in ten, but another choice of orbitals often changes a share by 10 to 60% of itself, and typically moves a centre by 0.1 eV, or by 0.3 for an early metal's d and 0.7 for a metal's p."}, "notes": ["Our DFT code projects the states on free atoms' orbitals, made orthogonal by Löwdin's method, and our own script averages over energy, so counts and shares are approximate.", "A shell's centre is the mean energy of the middle 80% of its filled states, over all its element's atoms, and its marks are the means around their 10% and 90% points. Its count includes its share of the bonds, so a formally empty shell has one too.", "What a shell has below the lowest energy that is counted, as in the 2s bands of N, O and F, is left out, so its count can be short.", "Energies are from the valence-band top, and states are counted down to −12 eV. A shell may have gaps between its marks, so its centre is a mean and needn't be a level. Weight in a distant band can pull a mark far out, and the centre too.", "The shares of the highest filled and the lowest empty state are means over any states that are degenerate with them. Those within 0.3 eV can differ, since a flatter band nearby can outweigh that state.", "The rest of the states lies in shells that aren't named, such as most elements' outer s, or in no orbital, as between the atoms. Most metals' empty p shells aren't projected on, so their neighbours' counts and shares take in part of that weight.", "The d shell of La is wide enough to take in part of the neighbours' states, so its weight in the filled states can be too high.", "The f shell of La is empty in the free atom, so its count is mixed in from other states, and its weight in the filled states depends much on the projection.", "r²SCAN puts the empty f levels of La too low, so their share of the lowest empty states can be too high.", "These states are calculated without spin–orbit coupling, which would split W 5d."], "caution": "The crystal's structure or ground state is in some doubt; see the notes after the results.", "values": {"filled_shells": {"La 5d": {"electrons_per_atom": 1.4, "centre_eV": -2.87, "lower_mark_eV": -5.6, "upper_mark_eV": -1.0}, "La 4f": {"electrons_per_atom": 0.2, "centre_eV": -1.76, "lower_mark_eV": -4.1, "upper_mark_eV": -0.4}, "W 5d": {"electrons_per_atom": 3.5, "centre_eV": -4.52, "lower_mark_eV": -5.2, "upper_mark_eV": -3.4}, "N 2p": {"electrons_per_atom": 4.0, "centre_eV": -2.78, "lower_mark_eV": -4.8, "upper_mark_eV": -0.9}}, "shares_within_0.3_eV_of_the_valence_band_top_percent": {"N 2p": 76, "La 5d": 9, "La 4f": 8, "W 5d": 1, "the rest": 6}, "shares_within_0.3_eV_of_the_conduction_band_bottom_percent": {"La 5d": 59, "W 5d": 16, "N 2p": 12, "La 4f": 9, "the rest": 5}, "shares_of_the_highest_filled_state_percent": {"N 2p": 79, "La 4f": 9, "La 5d": 5, "the rest": 6}, "shares_of_the_lowest_empty_state_percent": {"La 5d": 61, "W 5d": 17, "N 2p": 10, "La 4f": 7, "the rest": 5}}, "structure": {"cell": {"a": 6.953, "c": 11.781}, "sites": [["La", "4a", 0, 0, 0.25], ["La", "8h", 0.1793, 0.6793, 0], ["W", "4b", 0, 0.5, 0.25], ["N", "4c", 0, 0, 0], ["N", "16l", 0.1493, 0.6493, 0.3462]], "relaxed_in": "r²SCAN", "starting_structure": "a calculated one from the Open Quantum Materials Database"}, "ground_state": {"method": "r²SCAN", "program": "our DFT code", "energy_above_hull_meV_per_atom": 26, "magnetic_order": "none"}, "notes_on_the_results": {"notes": ["The remaining notes are on the crystal's structure and ground state.", "The crystal lies 26 meV per atom above another structure of this formula, one from our own calculations in space group P6_3mc.", "At its size, the gap in r²SCAN is typically 20 to 40% too narrow, by our tests, and can be under half the real one."]}, "run_times": {"this_property": ["Our DFT code, r²SCAN single point with density of states (18 atoms, 5×5×5 k-mesh, 10×10×10 k-mesh for the density of states): 24 s on 16 vCPUs (AMD EPYC)."]}}